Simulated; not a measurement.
{"formula": "Nb2O5", "space_group": "C2/c", "property": "a dopant's or impurity's charge states, levels and formation energy", "of": {"defect": "Rh on Nb's site"}, "series": ["Guests on Nb's site in Nb2O5 (C2/c)", "Rh on Nb's site in different crystals"], "results": {"r²SCAN": {"method": {"name": "r²SCAN supercell at one k-point, searched from several starting structures in PBEsol, corrected for its size, and set against HSE06's band edges, with the energies of the states that are stable or nearly so from a larger supercell of 168 atoms", "program": "VASP 6.6.1 for the supercells and the alignment of the band edges, and our DFT code for the host's permittivities, gap in HSE06 and competing phases, with our own scripts for the search, the relaxations and the size correction", "known_error": "As it's run here, against 33 measured levels of 4d and 5d metals on a site (21 in Si or Ge), this method was 0.18 eV off on average, or 14% of the gap (35% at worst), and mostly too high, where guessing mid-gap is 26% off. Any that it didn't find in the gap (5) count as at its edge. That passed our mark. The tests of the method as it's run here weren't blind: the calculation, and our rules for which values count, were refined after results on those cases had been seen, though nothing was fitted to them. Formation energies were checked only for 8 interstitial 3d metals in Si, and were 0.43 eV (16%) from measured ones on average, and mostly too low.", "formation_energies": "They are VASP's, all raised by 0.56 eV, which is our DFT code's difference from it on single points at a charge of −1, each with its own elements. That is because VASP's PAW files here are lighter. The codes' difference can change with the guest's valence and bonds, so at another charge most of that shift may not apply."}, "values": {"host_band_gap_in_HSE06_eV": 4.06, "stable_charges": [2, 1, 0, -1, -2], "further_charges_may_be_stable": true, "transition_levels": [{"charges": "+2/+1", "above_valence_band_eV": 0.75, "below_conduction_band_eV": 3.31}, {"charges": "+1/0", "above_valence_band_eV": 1.44, "below_conduction_band_eV": 2.62}, {"charges": "0/-1", "above_valence_band_eV": 2.0, "below_conduction_band_eV": 2.06}, {"charges": "-1/-2", "above_valence_band_eV": 2.15, "below_conduction_band_eV": 1.91}], "formation_energy_with_fermi_level_at_valence_band_top_eV": {"+2": -0.17, "+1": 0.58, "0": 2.02, "-1": 4.03, "-2": 6.18}, "formation_energy_with_fermi_level_in_mid_gap_eV": 2.0, "growth_for_these_energies": {"favours_the_defect": "most", "chemical_potentials_from_elements_at_0_K_eV": {"Rh": -0.74, "Nb": -7.36}, "in_equilibrium_with": ["O₂ gas at 1000 K and 1 bar", "solid RhNbO₄ from our own calculations"]}, "unpaired_electrons": {"+2": 2, "+1": 3, "0": 2, "-1": 1, "-2": 0}}, "bader_charges": {"method": "Bader's partition of r²SCAN's density in our DFT code, on VASP's structures and spins, in units of e. They are usually much smaller than formal charges.", "by_the_cell's_charge": {"+4": {"guest": 1.94, "atom_that_it_replaces": 2.88, "nearest_neighbours": [{"element": "O", "count": 6, "mean_charge": -0.66, "in_the_perfect_crystal": -1.17}]}, "+2": {"guest": 2.05, "atom_that_it_replaces": 2.88, "nearest_neighbours": [{"element": "O", "count": 6, "mean_charge": -0.88, "in_the_perfect_crystal": -1.17}]}, "+1": {"guest": 2.02, "atom_that_it_replaces": 2.88, "nearest_neighbours": [{"element": "O", "count": 6, "mean_charge": -0.95, "in_the_perfect_crystal": -1.17}]}, "0": {"guest": 1.91, "atom_that_it_replaces": 2.88, "nearest_neighbours": [{"element": "O", "count": 6, "mean_charge": -1.0, "in_the_perfect_crystal": -1.17}]}, "−1": {"guest": 1.77, "atom_that_it_replaces": 2.88, "nearest_neighbours": [{"element": "O", "count": 6, "mean_charge": -1.05, "in_the_perfect_crystal": -1.17}]}, "−2": {"guest": 1.57, "atom_that_it_replaces": 2.88, "nearest_neighbours": [{"element": "O", "count": 6, "mean_charge": -1.07, "in_the_perfect_crystal": -1.17}]}}}, "second_code": {"method": "Our DFT code repeated the stable states in r²SCAN as single points on VASP's structures and spins, with its own PAW files and its own energies of the elements. It then searched each for a lower electronic state, with the spin free and the atoms held. The structures, the band edges, any change in a larger supercell and any hydrogen-like estimate are taken from the first calculation, so those aren't checked.", "levels_above_valence_band": {"(+2/+1)": {"VASP_eV": 0.75, "dft_eV": 0.73, "difference_as_percent_of_the_gap": -0.6}, "(+1/0)": {"VASP_eV": 1.44, "dft_eV": 1.4, "difference_as_percent_of_the_gap": -1.1}, "(0/−1)": {"VASP_eV": 2.0, "dft_eV": 1.97, "difference_as_percent_of_the_gap": -0.7}, "(−1/−2)": {"VASP_eV": 2.15, "dft_eV": 2.1, "difference_as_percent_of_the_gap": -1.5}}, "formation_energy_from_the_elements_in_mid_gap": {"dft_eV": 8.62, "difference_as_percent": 7.0}, "search_by_charge": {"+4": "It found no state more than 0.05 eV lower.", "+2": "It found no state more than 0.05 eV lower.", "+1": "It found no state more than 0.05 eV lower.", "0": "It found no state more than 0.05 eV lower.", "−1": "It found no state more than 0.05 eV lower.", "−2": "It found no state more than 0.05 eV lower."}}, "g0w0": {"method": "Our DFT code ran G₀W₀ from r²SCAN, without spin–orbit coupling, on the host's own cell, with a k-mesh of 3×3×3, and on the defect's closed shells, with the supercell's 70 sites and one k-point. A closed shell's quasiparticle gives the level with the atoms held, and our own code corrects that for the cell's size, taking its charge as a point. VASP's energy of the relaxation that follows is added where an electron leaves, and subtracted where one arrives. A level that takes several electrons at once is the mean of its steps. These levels weren't converged in the cell's size or checked against measurements, and a d or f level can depend strongly on the functional from which G₀W₀ starts.", "host's_gap_eV": 4.08, "levels": {"(−1/−2)": {"r²SCAN's_level_as_percent_of_HSE06's_gap": 53, "G₀W₀'s_level_above_its_valence_band_eV": 2.0, "as_percent_of_its_gap": 49, "steps": [{"from_charge": -2, "to_charge": -1, "G₀W₀'s_level_with_the_atoms_held_eV": 1.47, "r²SCAN's_relaxation_energy_eV": 0.48, "change_in_a_larger_supercell_eV": 0.06}]}}}}, "HSE06": {"method": {"name": "HSE06 supercell at one k-point, with the atoms relaxed from where r²SCAN left them after a search in PBEsol, and also from where the other hybrid did, and corrected for its size, with r²SCAN's changes of energy in a larger supercell of 168 atoms", "program": "Our DFT code, after the semilocal runs in VASP 6.6.1, with our own scripts for the search, the relaxations and the size correction", "known_error": "As it's run here, against 33 measured levels of 4d and 5d metals on a site (21 in Si or Ge), this method was 0.12 eV off on average, or 10% of the gap (32% at worst), and mostly too high, where guessing mid-gap is 26% off. Any that it didn't find in the gap (6) count as at its edge. That passed our mark. The tests of the method as it's run here weren't blind: the calculation, and our rules for which values count, were refined after results on those cases had been seen, though nothing was fitted to them."}, "values": {"host_band_gap_eV": 4.08, "stable_charges": null, "transition_levels": [{"charges": "+1/0", "above_valence_band_eV": 1.1, "below_conduction_band_eV": 2.99}, {"charges": "0/-1", "above_valence_band_eV": 1.81, "below_conduction_band_eV": 2.28}, {"charges": "-1/-2", "above_valence_band_eV": 1.85, "below_conduction_band_eV": 2.23}]}}, "DD-RSH-CAM": {"method": {"name": "DD-RSH-CAM supercell at one k-point, with the atoms relaxed from where r²SCAN left them after a search in PBEsol, and also from where the other hybrid did, and corrected for its size, with r²SCAN's changes of energy in a larger supercell of 168 atoms", "program": "Our DFT code, after the semilocal runs in VASP 6.6.1, with our own scripts for the search, the relaxations and the size correction", "known_error": "As it's run here, against 31 measured levels of 4d and 5d metals on a site (21 in Si or Ge), this method was 0.17 eV off on average, or 13% of the gap (32% at worst), and mostly too high, where guessing mid-gap is 25% off. Any that it didn't find in the gap (6) count as at its edge. That passed our mark. It gave no value for 2 more. The tests of the method as it's run here weren't blind: the calculation, and our rules for which values count, were refined after results on those cases had been seen, though nothing was fitted to them."}, "values": {"host_band_gap_eV": 4.82, "stable_charges": [2, 1, 0, -1, -2], "further_charges_may_be_stable": true, "transition_levels": [{"charges": "+2/+1", "above_valence_band_eV": 1.46, "below_conduction_band_eV": 3.35}, {"charges": "+1/0", "above_valence_band_eV": 1.84, "below_conduction_band_eV": 2.98}, {"charges": "0/-1", "above_valence_band_eV": 2.06, "below_conduction_band_eV": 2.75}, {"charges": "-1/-2", "above_valence_band_eV": 2.42, "below_conduction_band_eV": 2.39}], "capture_of_a_carrier": {"charge_before": -2, "captures": "hole", "zero_phonon_line_eV": 2.42, "relaxation_energy_eV": 1.02, "mean_phonon_energy_meV": 70, "huang_rhys_factor": 14.6, "classical_barrier_to_nonradiative_capture_eV": 0.48, "emission_peak_if_radiative_eV": 1.4, "emission_width_at_300_K_eV": 0.67}}}}, "formation_energy_from_the_elements_in_mid_gap": {"about": "The guest comes from its element at 0 K, and any atom that it replaces returns to its own, so no compound limits their chemical potentials. The Fermi level is in the middle of HSE06's gap, and each method has its own lowest charge there. The elements have r²SCAN's structures and magnetic orders in each method, but for weak moments and moves worth under 0.05 eV, and any change that r²SCAN found in a larger supercell is added in each. Unless it's noted otherwise, the r²SCAN and rev-vdW-DF2 values are VASP's, shifted by our DFT code's difference from it on single points in r²SCAN. The HSE06 value comes from the same code and supercells as its levels, with no dispersion forces. The rev-vdW-DF2 value comes from single points in VASP on r²SCAN's structures and spins, at each charge within 0.5 eV of the lowest in r²SCAN. HSE06's and rev-vdW-DF2's formation energies haven't been checked against measurements. The charge in mid-gap is −1 in r²SCAN, −2 in HSE06, −1 in rev-vdW-DF2. HSE06's value rests on elemental Nb and Rh, and a hybrid is poorly suited to a metal with partly filled d bands. The shift of VASP's values is 0.56 eV upwards.", "r²SCAN": {"program": "VASP, shifted towards our DFT code", "charge": -1, "energy_eV": 8.62}, "HSE06": {"program": "our DFT code", "charge": -2, "energy_eV": 8.32, "by_charge_with_fermi_level_at_valence_band_top_eV": {"+1": 7.65, "0": 8.74, "−1": 10.55, "−2": 12.4}}, "rev-vdW-DF2": {"program": "VASP, shifted towards our DFT code", "charge": -1, "energy_eV": 8.33}, "agreement": {"on_the_sign": "they agree", "spread_eV": 0.3, "spread_as_percent_of_the_mean_size": 4}}, "explaining_quantities": {"about": "These are for the first supercell, and the charges that came out stable, except those whose energy is only an estimate. Each functional relaxes from the last one's structure, and stops once it's predicted to gain under 8 meV more (16 in r²SCAN, after its first step), so distances may be a few hundredths of an Å off its own minimum, or still the last one's. One k-point can split bonds that should be equal, by as much as 6% for a soft centre in a narrow gap, and so a splitting of that size doesn't show a real distortion. A guest's move off its site may be false too. Orbitals are Kohn–Sham ones at the supercell's one k-point, which misses the band edges, and count from that functional's own valence-band top with no correction for the cell's charge, so they aren't transition levels. The nearest atoms needn't all be bonded.", "host_band_edges_on_r²SCAN's_structure_with_the_mean_potentials_aligned": {"r²SCAN": {"valence_band_top_eV": 0.0, "conduction_band_bottom_eV": 3.01}, "HSE06": {"valence_band_top_eV": -0.7, "conduction_band_bottom_eV": 3.36}}, "host_static_permittivity_in_r²SCAN_principal_values": [17.1, 30.3, 58.0], "r²SCAN": {"moments_and_shares": "within VASP's atomic spheres", "nearest_atoms_of_the_replaced_atom_Å": {"O": [1.82, 1.93, 1.96, 2.06, 2.13, 2.23]}, "by_charge": {"+4": {"is_settled": false, "nearest_atoms_Å": {"O": [1.78, 1.83, 1.9, 1.97, 2.03, 2.1]}, "guest_off_its_site_Å": 0.62, "largest_move_of_a_host_atom_Å": 0.97, "the_cell's_moment_μB": 4, "moment_on_the_guest_μB": 1.23, "highest_filled_orbital": {"eV": 0.01, "percent_on_the_guest": 12}, "lowest_empty_orbital": {"eV": 0.85, "percent_on_the_guest": 31}}, "+2": {"nearest_atoms_Å": {"O": [1.81, 1.89, 1.91, 1.93, 1.95, 2.01]}, "guest_off_its_site_Å": 0.2, "largest_move_of_a_host_atom_Å": 0.15, "the_cell's_moment_μB": 2, "moment_on_the_guest_μB": 0.91, "highest_filled_orbital": {"eV": -0.08, "percent_on_the_guest": 12}, "lowest_empty_orbital": {"eV": 0.56, "percent_on_the_guest": 40}}, "+1": {"nearest_atoms_Å": {"O": [1.8, 1.91, 1.92, 1.95, 1.98, 2.02]}, "guest_off_its_site_Å": 0.18, "largest_move_of_a_host_atom_Å": 0.15, "the_cell's_moment_μB": 3, "moment_on_the_guest_μB": 1.22, "highest_filled_orbital": {"eV": 0.01, "percent_on_the_guest": 24}, "lowest_empty_orbital": {"eV": 0.93, "percent_on_the_guest": 43}}, "0": {"no_atom_moved_in_this_functional": true, "nearest_atoms_Å": {"O": [1.79, 1.95, 1.95, 2.0, 2.01, 2.02]}, "guest_off_its_site_Å": 0.19, "largest_move_of_a_host_atom_Å": 0.14, "the_cell's_moment_μB": 2, "moment_on_the_guest_μB": 0.95, "highest_filled_orbital": {"eV": 0.66, "percent_on_the_guest": 46}, "lowest_empty_orbital": {"eV": 1.37, "percent_on_the_guest": 48}}, "-1": {"nearest_atoms_Å": {"O": [1.89, 1.95, 1.98, 2.01, 2.02, 2.04]}, "guest_off_its_site_Å": 0.21, "largest_move_of_a_host_atom_Å": 0.15, "the_cell's_moment_μB": 1, "moment_on_the_guest_μB": 0.58, "highest_filled_orbital": {"eV": 0.96, "percent_on_the_guest": 52}, "lowest_empty_orbital": {"eV": 1.45, "percent_on_the_guest": 55}}, "-2": {"nearest_atoms_Å": {"O": [1.96, 1.96, 1.98, 2.01, 2.06, 2.06]}, "guest_off_its_site_Å": 0.23, "largest_move_of_a_host_atom_Å": 0.25, "the_cell's_moment_μB": 0, "highest_filled_orbital": {"eV": 1.25, "percent_on_the_guest": 61}, "lowest_empty_orbital": {"eV": 3.06, "percent_on_the_guest": 5}}}}, "HSE06": {"moments_and_shares": "Hirshfeld's and Voronoi's, in our DFT code", "nearest_atoms_of_the_replaced_atom_Å": {"O": [1.78, 1.91, 1.94, 2.07, 2.12]}, "by_charge": {"+4": {"is_settled": false, "nearest_atoms_Å": {"O": [1.74, 1.85, 1.89, 2.0, 2.0, 2.07]}, "guest_off_its_site_Å": 0.63, "largest_move_of_a_host_atom_Å": 0.97, "the_cell's_moment_μB": 4, "moment_on_the_guest_μB": 1.15, "highest_filled_orbital": {"eV": 0.01, "percent_on_the_guest": 0}, "lowest_empty_orbital": {"eV": 2.15, "percent_on_the_guest": 27}}, "+1": {"is_settled": false, "nearest_atoms_Å": {"O": [1.75, 1.91, 1.94, 1.96, 2.01, 2.02]}, "guest_off_its_site_Å": 0.21, "largest_move_of_a_host_atom_Å": 0.21, "the_cell's_moment_μB": 3, "moment_on_the_guest_μB": 1.04, "highest_filled_orbital": {"eV": 0.03, "percent_on_the_guest": 12}, "lowest_empty_orbital": {"eV": 2.12, "percent_on_the_guest": 22}}, "0": {"is_settled": false, "nearest_atoms_Å": {"O": [1.75, 1.96, 1.98, 2.02, 2.02, 2.04]}, "guest_off_its_site_Å": 0.2, "largest_move_of_a_host_atom_Å": 0.16, "the_cell's_moment_μB": 2, "moment_on_the_guest_μB": 0.91, "highest_filled_orbital": {"eV": 0.28, "percent_on_the_guest": 28}, "lowest_empty_orbital": {"eV": 2.5, "percent_on_the_guest": 40}}, "-1": {"is_settled": false, "nearest_atoms_Å": {"O": [1.86, 1.95, 2.01, 2.02, 2.05, 2.05]}, "guest_off_its_site_Å": 0.2, "largest_move_of_a_host_atom_Å": 0.13, "the_cell's_moment_μB": 1, "moment_on_the_guest_μB": 0.53, "highest_filled_orbital": {"eV": 0.73, "percent_on_the_guest": 39}, "lowest_empty_orbital": {"eV": 2.63, "percent_on_the_guest": 44}}, "-2": {"is_settled": false, "nearest_atoms_Å": {"O": [1.97, 1.97, 2.01, 2.03, 2.07, 2.09]}, "guest_off_its_site_Å": 0.23, "largest_move_of_a_host_atom_Å": 0.24, "the_cell's_moment_μB": 0, "highest_filled_orbital": {"eV": 0.94, "percent_on_the_guest": 49}, "lowest_empty_orbital": {"eV": 4.23, "percent_on_the_guest": 3}}}}, "DD-RSH-CAM": {"moments_and_shares": "Hirshfeld's and Voronoi's, in our DFT code", "nearest_atoms_of_the_replaced_atom_Å": {"O": [1.77, 1.9, 1.94, 2.06, 2.12]}, "by_charge": {"+4": {"is_settled": false, "nearest_atoms_Å": {"O": [1.75, 1.89, 1.92, 1.98, 2.01, 2.03]}, "guest_off_its_site_Å": 0.59, "largest_move_of_a_host_atom_Å": 0.96, "the_cell's_moment_μB": 4, "moment_on_the_guest_μB": 0.89, "highest_filled_orbital": {"eV": 0.04, "percent_on_the_guest": 4}, "lowest_empty_orbital": {"eV": 3.34, "percent_on_the_guest": 39}}, "+2": {"nearest_atoms_Å": {"O": [1.75, 1.91, 1.96, 1.99, 1.99, 2.0]}, "guest_off_its_site_Å": 0.28, "largest_move_of_a_host_atom_Å": 0.22, "the_cell's_moment_μB": 4, "moment_on_the_guest_μB": 0.8, "highest_filled_orbital": {"eV": -0.06, "percent_on_the_guest": 11}, "lowest_empty_orbital": {"eV": 3.28, "percent_on_the_guest": 22}}, "+1": {"nearest_atoms_Å": {"O": [1.74, 1.91, 1.97, 2.0, 2.0, 2.01]}, "guest_off_its_site_Å": 0.26, "largest_move_of_a_host_atom_Å": 0.23, "the_cell's_moment_μB": 3, "moment_on_the_guest_μB": 0.81, "highest_filled_orbital": {"eV": 0.0, "percent_on_the_guest": 18}, "lowest_empty_orbital": {"eV": 3.34, "percent_on_the_guest": 33}}, "0": {"nearest_atoms_Å": {"O": [1.74, 1.94, 1.99, 2.01, 2.02, 2.06]}, "guest_off_its_site_Å": 0.22, "largest_move_of_a_host_atom_Å": 0.2, "the_cell's_moment_μB": 2, "moment_on_the_guest_μB": 0.8, "highest_filled_orbital": {"eV": 0.17, "percent_on_the_guest": 23}, "lowest_empty_orbital": {"eV": 3.44, "percent_on_the_guest": 39}}, "-1": {"nearest_atoms_Å": {"O": [1.9, 1.94, 2.02, 2.02, 2.06, 2.12]}, "guest_off_its_site_Å": 0.23, "largest_move_of_a_host_atom_Å": 0.14, "the_cell's_moment_μB": 1, "moment_on_the_guest_μB": 0.13, "highest_filled_orbital": {"eV": 0.64, "percent_on_the_guest": 43}, "lowest_empty_orbital": {"eV": 4.39, "percent_on_the_guest": 10}}, "-2": {"nearest_atoms_Å": {"O": [1.96, 1.97, 2.01, 2.03, 2.06, 2.11]}, "guest_off_its_site_Å": 0.24, "largest_move_of_a_host_atom_Å": 0.25, "the_cell's_moment_μB": 0, "highest_filled_orbital": {"eV": 0.67, "percent_on_the_guest": 43}, "lowest_empty_orbital": {"eV": 5.0, "percent_on_the_guest": 2}}}}}, "structure": {"host": {"relaxed_in": "r²SCAN", "relaxed_by": "our DFT code", "cell": {"a": 12.795, "b": 4.893, "c": 5.577, "beta": 104.55}, "sites": [["Nb", "8f", 0.1403, 0.2423, 0.2512], ["O", "4e", 0, 0.1056, 0.25], ["O", "8f", 0.1099, 0.4453, 0.9734], ["O", "8f", 0.2055, 0.07, 0.6279]], "starting_structure": "a measured one from the Crystallography Open Database"}, "defect_in_r²SCAN": {"supercell_vectors_Å": [[6.397, -7.339, 0.03], [-7.823, -2.446, 5.362], [-4.971, -7.339, -5.421]], "the_16_nearest_atoms_from_the_guest_by_charge_Å": {"+4, not settled": [["O", -0.76, 1.48, 0.64], ["O", -1.57, -0.84, -0.44], ["O", 0.37, -0.93, 1.61], ["O", 1.82, 0.73, 0.21], ["O", 0.24, 0.16, -2.01], ["O", 0.82, -0.97, -1.67], ["Nb", 2.35, -0.11, 2.19], ["O", 1.26, 1.43, 2.84], ["O", -2.64, 1.31, -1.74], ["O", 2.87, -1.62, 0.93], ["O", 1.08, 3.02, -1.23], ["Nb", -0.51, 2.48, 2.45], ["Nb", -0.63, -2.7, 2.2], ["O", -0.55, -3.46, 0.55], ["O", -1.26, 0.74, 3.24], ["Nb", -3.52, -0.13, -0.58]], "+2": [["O", -0.09, 0.88, -1.58], ["O", -1.74, -0.71, -0.13], ["O", 0.89, -1.49, -0.8], ["O", -0.77, 1.48, 0.96], ["O", 1.71, 0.82, 0.46], ["O", 0.23, -0.84, 1.81], ["Nb", 2.09, 0.04, 2.56], ["O", 2.75, -1.49, 1.36], ["O", 0.92, 3.25, -0.83], ["O", -2.89, 1.48, -1.37], ["O", -1.15, -1.66, -2.89], ["Nb", -0.79, -2.43, 2.51], ["O", 2.39, 1.55, -2.2], ["Nb", -3.6, -0.05, -0.2], ["Nb", -0.77, 2.49, 2.53], ["O", -0.8, -3.4, 0.98]], "+1": [["O", -0.1, 0.88, -1.57], ["O", -1.77, -0.72, -0.12], ["O", 0.9, -1.51, -0.78], ["O", -0.77, 1.5, 0.99], ["O", 1.72, 0.85, 0.5], ["O", 0.23, -0.82, 1.83], ["Nb", 2.07, 0.06, 2.58], ["O", 2.75, -1.47, 1.4], ["O", 0.91, 3.29, -0.8], ["O", -1.16, -1.64, -2.87], ["O", -2.9, 1.5, -1.33], ["Nb", -3.57, -0.05, -0.17], ["Nb", -0.79, -2.4, 2.53], ["O", 2.39, 1.57, -2.16], ["O", -0.81, -3.39, 1.01], ["Nb", -0.77, 2.5, 2.54]], "0": [["O", -0.06, 0.87, -1.57], ["O", -1.78, -0.77, -0.16], ["O", -0.79, 1.48, 0.99], ["O", 1.75, 0.84, 0.5], ["O", 0.92, -1.59, -0.81], ["O", 0.22, -0.85, 1.82], ["Nb", 2.06, 0.04, 2.57], ["O", 2.74, -1.5, 1.4], ["O", 0.91, 3.27, -0.79], ["O", -2.91, 1.47, -1.33], ["O", -1.17, -1.67, -2.89], ["Nb", -3.54, -0.1, -0.17], ["O", 2.42, 1.55, -2.16], ["Nb", -0.78, -2.43, 2.53], ["Nb", -0.79, 2.47, 2.54], ["Nb", 2.67, -2.47, -0.14]], "-1": [["O", -0.07, 0.89, -1.66], ["O", -0.8, 1.48, 0.98], ["O", -1.82, -0.74, -0.2], ["O", 1.75, 0.85, 0.49], ["O", 0.92, -1.59, -0.83], ["O", 0.21, -0.86, 1.83], ["Nb", 2.02, 0.04, 2.55], ["O", 2.72, -1.51, 1.39], ["O", 0.91, 3.3, -0.79], ["Nb", -3.56, -0.12, -0.2], ["O", -1.2, -1.68, -2.9], ["O", -2.95, 1.49, -1.35], ["Nb", -0.81, -2.44, 2.51], ["Nb", 2.65, -2.47, -0.16], ["Nb", -0.84, 2.47, 2.52], ["Nb", 2.73, 2.39, -0.16]], "-2": [["O", -0.08, 0.94, -1.72], ["O", -0.8, 1.51, 0.97], ["O", -1.83, -0.74, -0.23], ["O", 1.75, 0.88, 0.46], ["O", 0.95, -1.59, -0.89], ["O", 0.22, -0.85, 1.86], ["Nb", 2.01, 0.06, 2.52], ["O", 2.73, -1.48, 1.35], ["O", 0.92, 3.32, -0.84], ["Nb", -3.54, -0.1, -0.25], ["Nb", -0.8, -2.41, 2.49], ["O", -1.2, -1.66, -2.94], ["O", -2.94, 1.51, -1.39], ["Nb", 2.64, -2.44, -0.19], ["Nb", -0.86, 2.5, 2.48], ["O", -0.84, -3.41, 0.97]]}}}, "notes": {"on all the methods": ["Charges from +4 to −4 were calculated, in a supercell of 70 atoms whose images lie 9.7 Å apart. There, at one mean-value k-point, away from Γ, VASP relaxed 155 defect structures with PBEsol, and then, with r²SCAN, the best at each charge that the defect held. A relaxation stops, often at its first step in the second functional, once it is predicted to gain under 4 meV more in the first or 8 meV in the second (16 after its first step), and that gain is counted. One that runs out of steps may have up to 50 meV left. The size correction (after Kumagai and Oba) uses a static permittivity of 17 to 58 by axis. Of the structures in PBEsol, 60 began from random distortions, at charges of +4, +3, +2, +1, 0, −1 and −2, and twelve of these came to no usable end. Where PBEsol left other forms near the best there, the lowest few were relaxed in r²SCAN too. That stage found no clearly lower state that is counted. Afterwards the best structure was relaxed again in r²SCAN with another net moment: 4 μB at +4, 3 μB at +3 and 5 μB at +3. Such starting structures were picked by the spins that a hybrid or a second code had found in a first pass, by close d orbitals, or by the next charge's new spin. That gave a lower state, in the first supercell by 0.24 eV at +4 (from 2 to 4 μB). With 5 μB at +3 it came to no usable end.", "No charge more positive than +4 was calculated, though it may reach one, so a level may be missing, and the formation energy too high.", "Only the nearest neighbours are listed, so longer bonds may be left out.", "Every value leaves out spin–orbit coupling, which in r²SCAN hardly changes the host's gap.", "The host was relaxed with its symmetry kept. On a coarser k-mesh that both codes took, VASP's gap with the supercell's PAW files differs from our DFT code's in HSE06 by −0.085 eV (−2.1%), and in DD-RSH-CAM by −0.088 eV (−1.8%). The conduction-band bottom is set by our DFT code's gap, so depths below it from VASP's cells would change by as much against VASP's own.", "DD-RSH-CAM's share of exact exchange comes from the electronic permittivity in r²SCAN, and wasn't made self-consistent. Fitted to the screening in the random-phase approximation on r²SCAN's bands, its inverse range is 1.41 Å⁻¹.", "The search can still miss a lower structure. In 91 settled defects of a random sample, twelve further random starting structures at each charge that they held lowered the least energy at some Fermi level by over 0.1 eV in 11, in r²SCAN's first supercell. The median of those falls was 0.4 eV (17% of the gap), and the largest 1.9 eV. Counting unstable charges too, 27 of 424 states fell by over 0.1 eV. This record's values include no such further random structures.", "To scale any error here, 0.1 eV is 2.5% of this crystal's gap in HSE06. The tests and other runs of ours that the methods' notes cite mostly used earlier builds of the programs."], "on r²SCAN": ["Aligned by the mean electrostatic potential, HSE06's valence-band top lies 0.70 eV below r²SCAN's, and its conduction-band bottom 0.35 eV above r²SCAN's, whose gap is 3.01 eV with the supercell's settings. Unless it is said below, a deep level stays put while those edges move, so its depth changes by that edge's shift.", "With r²SCAN, VASP also relaxed the states that are stable or nearly so in a larger supercell, of 168 atoms whose images lie 12.8 Å apart, and corrected them likewise. That changed their energies by +0.53 eV at +4, +0.04 eV at +2, +0.01 eV at +1, +0.01 eV at 0, +0.04 eV at −1 and +0.10 eV at −2. One more state was run in that cell, but at a charge of +3, a carrier that was held in the first cell didn't stay localised there by our test, which can be too strict, so its energy is less sure. The results include those changes, while the structures and the relaxation that follows a capture are the first cell's. Any other charge takes the change of the nearest one that was repeated. Counting from the valence-band top, the first cell alone gave (+4/+2) at 0.76 eV; (+2/+1) at 0.79 eV; (+1/0) at 1.44 eV; (0/−1) at 1.97 eV; (−1/−2) at 2.09 eV. Not all of that is settled. A still larger cell might move (+4/+2) by up to as much again, either way.", "At a charge of −1, with one unpaired electron and 57% of the atoms' spin on one Rh, it has 6 O at 1.89 to 2.04 Å, where Nb had 6 O at 1.80 to 2.22 Å. At a charge of 0, with two unpaired electrons and 84% of the atoms' spin on one Rh and one O, it has 6 O at 1.79 to 2.02 Å, where Nb had 5 O at 1.80 to 2.13 Å. At a charge of +1, with three unpaired electrons and 68% of the atoms' spin on one Rh and one O, it has 6 O at 1.80 to 2.02 Å, where Nb had 6 O at 1.80 to 2.22 Å. At a charge of +2, with two unpaired electrons and 69% of the atoms' spin on one Rh and two O, it has 6 O at 1.81 to 2.01 Å, where Nb had 5 O at 1.80 to 2.13 Å.", "Of that relaxation, 0.29 eV is the correction for the cell's size, mostly for the ions' polarisation beyond it. The motion and its forces are only those within the cell. By the forces that set off that motion, the phonons' mean energy is 76 meV, and so the Huang–Rhys factor is 8.9. That makes the band 0.54 eV wide at half its height in the cold, and 0.57 eV at 300 K. The two states' parabolas cross 0.69 eV up, which is the classical barrier to capture without light. Any error in HSE06's gap passes into these energies. Stiff modes rule the phonons' mean energy, so the Huang–Rhys factor is a lower bound. This isn't the light of a transition within Rh's own d or f shells, which wasn't calculated. In our tests of an earlier version of this method in GaN, emission peaks were 0.15 to 0.9 eV too low, or 4 to 26% of its gap.", "Where Rh has a partly filled d or f shell, its levels are less sure, since r²SCAN misplaces such a shell.", "At a charge of +4, some of the holes are in a bond between the host's own O atoms. In r²SCAN the lowest such bond that we found in the perfect crystal, calculated likewise, has its own level (+2/0) 0.82 eV above the valence-band top. The defect's state in r²SCAN lies 0.61 eV higher than it would with such holes in such bonds far away, so they are taken as the host's, and that method counts no charge from +4 up. Whether a charge more positive than +2 is stable isn't known, since that turns on an energy that this method can't give.", "These numbers aren't settled, and are only for information. With the Fermi level at the valence-band top, the formation energy came out at −1.20 eV at a charge of +4 and −0.46 eV at +3. Counted from the valence-band top, the runs put the level (+4/+2) at 0.52 eV.", "O₂ is taken as no richer than at 1000 K and 1 bar, and all else is at 0 K. With the Fermi level less than 0.08 eV above the valence-band top, or less than 0.97 eV below the conduction-band bottom, its energy is below zero, so it would form until it had pushed the Fermi level back.", "The charge −1 is stable by only 0.08 eV, which is within this method's error, so it may not be stable at all. In such a compound of Nb, HSE06's gap may be too wide as well as too narrow, and the levels' depths err with it. The edges' error also passes into the formation energies of charged states, and of those with a shallow or localised carrier.", "The chemical potentials rest on energies at 0 K in r²SCAN, by our DFT code, of the elements, the host and any competing phases, each relaxed within its symmetry and searched for lower magnetic states in small cells. Those phases were picked from lists of known and predicted crystals by earlier calculations and learned potentials' estimates, so one may have been missed. Unmeasured cells that seem to be only the host with a little of the guest weren't counted.", "The potentials depend on a compound of which our lists have no measured structure. If it isn't really so stable, the defect would usually cost less."], "on HSE06": ["Our DFT code then relaxed the perfect cell and eleven of the defect's structures in HSE06, on the same lattice. The perfect cell's atoms moved by up to 0.11 Å, which gained 1.05 eV, and the defect's structures were given the same moves beforehand. The valence-band top and the gap of 4.08 eV are HSE06's by our DFT code for the crystal's own cell, whose atoms were relaxed likewise, but on a k-mesh and with its symmetry kept. That widened the gap by 0.02 eV.", "At a charge of +4, some of the holes are in a bond between the host's own O atoms. In HSE06 the lowest such bond that we found in the perfect crystal, calculated likewise, has its own level (+2/0) 0.92 eV above the valence-band top. The defect's state in HSE06 lies 0.28 eV higher than it would with such holes in such bonds far away, so they are taken as the host's, and that method counts no charge from +4 up. Whether a charge more positive than +1 is stable isn't known.", "At each structure's end our DFT code searched for a lower electronic state, with the net spin free. The atoms were held in that search, so it can miss a state that is lower only once they have moved. For the states that count it found none more than 0.03 eV lower.", "At a charge of +3 the defect was also relaxed from the structure and spin that it has in DD-RSH-CAM, which gave no clearly lower state that it holds tightly. At a charge of +2 the defect was also relaxed from the structure and spin that it has in DD-RSH-CAM, which gave no clearly lower state that it holds tightly.", "With r²SCAN, VASP also relaxed the states that are stable or nearly so in a larger supercell, of 168 atoms whose images lie 12.8 Å apart, and corrected them likewise. That changed their energies by +0.53 eV at +4, +0.04 eV at +2, +0.01 eV at +1, +0.01 eV at 0, +0.04 eV at −1 and +0.10 eV at −2. One more state was run in that cell, but at a charge of +3, a carrier that was held in the first cell didn't stay localised there by our test, which can be too strict, so its energy is less sure. HSE06 wasn't run in that cell, and its energies at those charges are given the same changes. A still larger cell might move a level by up to as much again, either way. Any other charge takes the change of the nearest one that was repeated.", "As the Fermi level rises through the gap, the defect's charge seems to go from +4 to +1, then 0, then −1, then −2. (+4/+1) isn't settled, and came out 0.72 eV above the valence-band top and 3.36 eV below the conduction-band bottom.", "Counting from the valence-band top, the study from r²SCAN's energies, in HSE06's gap of 4.06 eV on r²SCAN's structure, has (+4/+2) at 0.52 eV; (+2/+1) at 0.75 eV; (+1/0) at 1.44 eV; (0/−1) at 2.00 eV; (−1/−2) at 2.16 eV. Not all of that study's levels are settled.", "At a charge of −2, it has 6 O at 1.97 to 2.09 Å, where Nb had 6 O at 1.76 to 2.22 Å. At a charge of −1, with one unpaired electron and 85% of the atoms' spin on one Rh and one O, it has 6 O at 1.86 to 2.05 Å, where Nb had 6 O at 1.76 to 2.22 Å. At a charge of 0, with two unpaired electrons and 89% of the atoms' spin on one Rh and one O, it has 6 O at 1.75 to 2.04 Å, where Nb had 6 O at 1.76 to 2.22 Å. At a charge of +1, with three unpaired electrons and 88% of the atoms' spin on one Rh and two O, it has 6 O at 1.75 to 2.02 Å, where Nb had 5 O at 1.76 to 2.13 Å.", "The defect's own relaxation in HSE06 gained 0.21 eV at +4, 0.71 eV at +3, 0.23 eV at +2, 0.15 eV at +1, 0.10 eV at 0, 0.08 eV at −1 and 0.13 eV at −2.", "Of that relaxation, 0.33 eV is the correction for the cell's size, mostly for the ions' polarisation beyond it. The motion and its forces are only those within the cell. By the forces that set off that motion, the phonons' mean energy is 79 meV, and so the Huang–Rhys factor is 12. That makes the band 0.64 eV wide at half its height in the cold, and 0.68 eV at 300 K. The two states' parabolas cross 0.43 eV up, which is the classical barrier to capture without light. Any error in HSE06's gap passes into these energies. Stiff modes rule the phonons' mean energy, so the Huang–Rhys factor is a lower bound. This isn't the light of a transition within Rh's own d or f shells, which wasn't calculated. This hybrid's light, as it's calculated here, wasn't checked against measurement.", "Where Rh has a partly filled d or f shell, its levels are less sure, since its starting structures and spins come from semilocal functionals, and a hybrid too can misplace such a shell.", "The charge −1 is stable by only 0.02 eV, which is within this method's error, so it may not be stable at all. In such a compound of Nb, HSE06's gap may be too wide as well as too narrow, and the levels' depths err with it.", "The search can miss holes that are trapped on separate anions, and the hybrid was given a further start for them only where its notes say so, on one choice of atoms. So a state with several holes may lie lower than any here, by some tenths of an eV or more, which would move or add levels on the valence band's side."], "on DD-RSH-CAM": ["Our DFT code then relaxed the perfect cell and ten of the defect's structures in DD-RSH-CAM, on the same lattice. The perfect cell's atoms moved by up to 0.15 Å, which gained 1.88 eV, and the defect's structures were given the same moves beforehand. The valence-band top and the gap of 4.82 eV are DD-RSH-CAM's by our DFT code for the crystal's own cell, whose atoms were relaxed likewise, but on a k-mesh and with its symmetry kept. That hardly changed the gap. DD-RSH-CAM's share of exact exchange falls from 100% at short range to 18% at long range, which is the inverse of the crystal's electronic permittivity, and is half way between at 0.3 Å. Where a band edge is made of d levels whose shell isn't full, DD-RSH-CAM's gap can be far too wide: by 1 to 3 eV in the monoxides from MnO to NiO (Liu et al., 2020, J. Phys.: Condens. Matter 32, 015502). In our tests it is 0.7 eV too wide in TiO₂, whose shell is empty, and in LiCoO₂, whose cobalt has no moment, it is 6.5 eV where HSE06 gives 4.2.", "At a charge of +4, some of the holes are in a bond between the host's own O atoms. In DD-RSH-CAM the lowest such bond that we found in the perfect crystal, calculated likewise, has its own level (+2/0) 1.52 eV above the valence-band top. The defect's state in DD-RSH-CAM lies 0.57 eV higher than it would with such holes in such bonds far away, so they are taken as the host's, and that method counts no charge from +4 up. Whether a charge more positive than +2 is stable isn't known.", "At each structure's end our DFT code searched for a lower electronic state, with the net spin free. The atoms were held in that search, so it can miss a state that is lower only once they have moved. At a charge of +3 the state that counts is that search's, with three unpaired electrons, and lies 0.03 eV below the state with one unpaired electron from which the search began, which is part of its gain on relaxing. At a charge of +2 the state that counts is that search's, with four unpaired electrons, and lies 0.04 eV below the state with two unpaired electrons from which the search began, which is part of its gain on relaxing.", "At a charge of +2 the defect was also relaxed from the structure and spin that it has in HSE06, which gave no clearly lower state that it holds tightly.", "With r²SCAN, VASP also relaxed the states that are stable or nearly so in a larger supercell, of 168 atoms whose images lie 12.8 Å apart, and corrected them likewise. That changed their energies by +0.53 eV at +4, +0.04 eV at +2, +0.01 eV at +1, +0.01 eV at 0, +0.04 eV at −1 and +0.10 eV at −2. One more state was run in that cell, but at a charge of +3, a carrier that was held in the first cell didn't stay localised there by our test, which can be too strict, so its energy is less sure. DD-RSH-CAM wasn't run in that cell, and its energies at those charges are given the same changes. A still larger cell might move a level by up to as much again, either way. Any other charge takes the change of the nearest one that was repeated.", "As the Fermi level rises through the gap, the defect's charge seems to go from +4 to +2, then +1, then 0, then −1, then −2. (+4/+2) isn't settled, and came out 1.23 eV above the valence-band top and 3.59 eV below the conduction-band bottom.", "Counting from the valence-band top, the study from r²SCAN's energies, in HSE06's gap of 4.1 eV, has (+4/+2) at 0.52 eV; (+2/+1) at 0.75 eV; (+1/0) at 1.44 eV; (0/−1) at 2.00 eV; (−1/−2) at 2.16 eV. Not all of that study's levels are settled.", "At a charge of −2, it has 6 O at 1.96 to 2.11 Å, where Nb had 6 O at 1.75 to 2.21 Å. At a charge of −1, with one unpaired electron and 78% of the atoms' spin on one O, it has 6 O at 1.90 to 2.12 Å, where Nb had 6 O at 1.75 to 2.21 Å. At a charge of +1, with three unpaired electrons and 92% of the atoms' spin on two O and one Rh, it has 6 O at 1.74 to 2.01 Å, where Nb had 5 O at 1.75 to 2.12 Å, and lies 0.3 Å off the site. At a charge of +2, with four unpaired electrons and 91% of the atoms' spin on three O and one Rh, it has 6 O at 1.75 to 2.00 Å, where Nb had 5 O at 1.75 to 2.12 Å, and lies 0.3 Å off the site.", "The defect's own relaxation in DD-RSH-CAM gained 0.53 eV at +4, 1.38 eV at +3, 0.68 eV at +2, 0.54 eV at +1, 0.20 eV at 0, 0.36 eV at −1 and 0.21 eV at −2.", "At a charge of −2 the defect can capture a hole from the valence-band top, which frees 2.42 eV. The atoms then move, by 2.9 amu^½ Å in mass-weighted distance, and give 1.02 eV to phonons, so the emission peaks at 1.40 eV. Of that relaxation, 0.26 eV is the correction for the cell's size, mostly for the ions' polarisation beyond it. The motion and its forces are only those within the cell. By the forces that set off that motion, the phonons' mean energy is 70 meV, and so the Huang–Rhys factor is 15. That makes the band 0.63 eV wide at half its height in the cold, and 0.67 eV at 300 K. The two states' parabolas cross 0.48 eV up, which is the classical barrier to capture without light. Any error in DD-RSH-CAM's gap passes into these energies. Stiff modes rule the phonons' mean energy, so the Huang–Rhys factor is a lower bound. This isn't the light of a transition within Rh's own d or f shells, which wasn't calculated. This hybrid's light, as it's calculated here, wasn't checked against measurement.", "Where Rh has a partly filled d or f shell, its levels are less sure, since its starting structures and spins come from semilocal functionals, and a hybrid too can misplace such a shell.", "The charge 0 is stable by only 0.11 eV, which is within this method's error, so it may not be stable at all.", "The search can miss holes that are trapped on separate anions, and the hybrid was given a further start for them only where its notes say so, on one choice of atoms. So a state with several holes may lie lower than any here, by some tenths of an eV or more, which would move or add levels on the valence band's side."]}, "run_times": ["HSE06 single point, with a search for lower states, in our DFT code, 2 runs (70 atoms): 276 to 483 s each on 8 vCPUs (AMD EPYC, Intel Xeon).", "HSE06 relaxation, with a search for lower states, in our DFT code, 12 runs (70 atoms): 216 to 7,038 s each on 8 vCPUs (AMD EPYC, Intel Xeon).", "HSE06 band edges of the host in our DFT code (14 atoms): 23 s on 16 vCPUs (AMD EPYC).", "HSE06 relaxation of the host's own cell in our DFT code (14 atoms): 71 s on 8 vCPUs (AMD EPYC).", "HSE06 band edges of the host in our DFT code (14 atoms): 105 s on 8 vCPUs (Intel Xeon).", "DD-RSH-CAM single point, with a search for lower states, in our DFT code, 2 runs (70 atoms): 458 to 1,054 s each on 8 vCPUs (AMD EPYC).", "DD-RSH-CAM relaxation, with a search for lower states, in our DFT code, 12 runs (70 atoms): 336 to 13,939 s each on 8 vCPUs (AMD EPYC, Intel Xeon).", "DD-RSH-CAM band edges of the host in our DFT code (14 atoms): 26 s on 16 vCPUs (AMD EPYC).", "DD-RSH-CAM relaxation of the host's own cell in our DFT code (14 atoms): 243 s on 8 vCPUs (Intel Xeon).", "DD-RSH-CAM band edges of the host in our DFT code (14 atoms): 176 s on 8 vCPUs (Intel Xeon).", "HSE06 single point of a reference in our DFT code, 2 runs (1 atoms): 18 to 20 s each on 8 vCPUs (AMD EPYC).", "r²SCAN single point, with a search for lower states, in our DFT code, 7 runs (70 atoms): 86 to 648 s each on 8 vCPUs (Intel Xeon).", "r²SCAN single point of a reference in our DFT code, 2 runs (1 atoms): 3 to 5 s each on 8 vCPUs (AMD EPYC).", "G₀W₀ of the host in our DFT code (14 atoms): 17 s on 16 vCPUs (AMD EPYC).", "G₀W₀ of a doped supercell in our DFT code (70 atoms): 54 s on 16 vCPUs (AMD EPYC)."]}